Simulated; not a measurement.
{"formula": "PuSBr", "space_group": "Pmmn", "property": "magnetic ground state among collinear orders", "method": {"name": "r²SCAN+rVV10", "program": "dft", "known_error": "On compounds of Ce, Yb and the actinides in our tests, it told rightly whether a magnet has a net moment or is an antiferromagnet in 29 of 41, and gave moments to 30 of 43 that have no magnetic order."}, "notes": ["The moments are spins alone, and a site's is that within a sphere whose radius is about 0.4 of its atom's shortest bond.", "The values with spin–orbit coupling rest on a further run, with no atom moved and the spins started along c. All the others leave it out. A small change in an actinide's spin doesn't show that the coupling matters little.", "A partly filled 5f shell has several states in r²SCAN, and a calculation can end in one that is up to 0.1 eV per atom above the lowest, with another gap and another ranking of the magnetic orders.", "The moments on plutonium are the spins alone, without the orbital moment, which opposes the spin and is usually as large or larger. The real moments on plutonium, and their order, may be quite different, or they may vanish. With five 5f electrons plutonium's real moment is about 1 μB at most, and with six it is zero, so a larger spin here doesn't mean a larger real moment.", "r²SCAN puts the filled 5f levels of plutonium too high and the empty ones too low, so the real gap may be much wider than r²SCAN's."], "caution": "Some of these results are doubtful; see the notes after them.", "values": {"magnetic_order": "antiferromagnetic", "kind_of_order_is_decided_in_this_method": null, "net_moment_μB_per_formula_unit": 0.0, "site_moments_μB": {"Pu": [4.74, -4.74], "Br": [0.04, -0.04]}, "with_spin_orbit": {"sizes_of_spin_moments_μB": {"Pu": 4.56}}, "without_it_on_the_same_k_points": {"sizes_of_spin_moments_μB": {"Pu": 4.74}}, "list_of_orders": null}, "structure": {"origin_choice": 2, "cell": {"a": 4.287, "b": 5.427, "c": 7.749}, "sites": [["Pu", "2a", 0.25, 0.25, 0.1586], ["S", "2b", 0.25, 0.75, 0.0738], ["Br", "2b", 0.25, 0.75, 0.591]], "relaxed_in": "r²SCAN+rVV10", "starting_structure": "a calculated one, made by putting other elements into a structure from the Materials Project or the Crystallography Open Database and relaxing it with the learned potential PET-OMat"}, "ground_state": {"method": "r²SCAN+rVV10", "program": "dft", "energy_above_hull_meV_per_atom": 51}, "notes_on_the_results": {"notes": ["A run with spin–orbit coupling can settle in several states, so it was started both afresh and from the saved density of a run without the coupling. The start from the density gives the values with the coupling, since it ended 45 meV per Pu atom below the fresh start, which had a gap of 0.69 eV. These starts can't rule out a still lower state. Each run that read the density was on the DFT code, and its time includes a repeat of the run that saved it.", "The crystal's relaxation moved far from the starting structure.", "Spins are opposed in all of the Pu–Pu pairs at 4.24 Å and in none at 4.29 Å. The spins form (001) layers 2.5 to 5.3 Å apart, two up and two down. The pairs that S bridges at over 140° are Pu–S–Pu at 5.43 Å (153°), all parallel.", "This is the lowest state found from 13 collinear starts. With the two compared states relaxed and with the full k-points, this state lies 2.7 meV per Pu below parallel spins.", "The runs that ranked the magnetic orders may have filled the f orbitals differently, so the energies of the first, rougher runs aren't listed. Another order may be as low or lower, so the one that is given isn't established.", "This order ends lower than in rougher runs, after a relaxation that strains the crystal by up to 1.2% and shifts atoms by up to 0.05 Å."]}}